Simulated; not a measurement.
{"formula": "PmO(OH)", "space_group": "P2_1/m", "property": "effective masses", "method": {"name": "r²SCAN without spin–orbit coupling or phonons, as the bare bands' conductivity masses, averaged over each edge's carriers at 300 K", "program": "Our DFT code and BoltzTraP2 26.3.1", "known_error": "We have no test with 4f electrons in the core, and in our tests against HSE06 with spin–orbit coupling, r²SCAN's mean masses were 8% off for the electrons of 12 semiconductors and 13% off for the holes of nine, which were mostly too light."}, "notes": ["A carrier's mass is the harmonic mean over directions.", "The distance to the next band is the least at one k-point, among the states within 0.1 eV of the edge.", "Real 4f levels, which are left out, can lie within the gap, and then take the place of a band edge.", "Coordinates of k are in the reciprocal axes of the conventional cell.", "The remaining notes are on the crystal's structure and ground state.", "Pm is calculated as trivalent, with its 4f electrons held in the core, so their moment and levels are left out. Its PAW file is pslibrary's, regenerated with an added f projector that was set by agreement with VASP.", "The gap in r²SCAN is usually too narrow, but the 4f levels that are left out, above all Pr's and Tb's, can really lie inside a wide gap, and make the real one narrower still."], "structure": {"cell": {"a": 4.4, "b": 3.796, "c": 6.206, "beta": 108.57}, "sites": [["Pm", "2e", 0.1667, 0.25, 0.3091], ["O", "2e", 0.7367, 0.25, 0.4554], ["O", "2e", 0.7462, 0.25, 0.9388], ["H", "2e", 0.5227, 0.25, 0.9267]], "relaxed_in": "r²SCAN", "starting_structure": "a calculated one from the Alexandria database"}, "values": {"electron_mass_mₑ": 0.49, "electron_masses_by_direction_mₑ": {"along b": 0.41, "normal to the bc plane": 0.51, "along c": 0.59}, "electron_density_of_states_mass_mₑ": 0.49, "effective_density_of_conduction_states_at_300_K_per_cm3": 8.5e+18, "conduction_bottom_at": "Γ", "distance_to_the_next_conduction_band_eV": 0.5, "hole_mass_mₑ": 2.1, "hole_masses_by_direction_mₑ": {"along a": 1.6, "along b": 1.7, "normal to the ab plane": 5.4}, "hole_density_of_states_mass_mₑ": 2.3, "effective_density_of_valence_states_at_300_K_per_cm3": 8.6e+19, "valence_top_at": "zone-boundary point k = (0, 0, 0.5)", "distance_to_the_next_valence_band_eV": 0.32}, "ground_state": {"method": "r²SCAN", "program": "our DFT code", "energy_above_hull_meV_per_atom": 0, "magnetic_order_without_4f_moments": "none"}, "run_times": {"this_property": ["Our DFT code, r²SCAN single point with band energies, 2 runs (8 atoms, 90 k-points): 10 s (bands at 155 k-points) and 15 s (bands at 161 k-points) on 4 vCPUs (Intel Xeon).", "Our DFT code, r²SCAN single point with band energies, 3 runs (8 atoms, 90 k-points): from 5 s (bands at 320 k-points) to 9 s (bands at 293 k-points) on 16 vCPUs (Intel Xeon), summing to 20 s.", "BoltzTraP2, band interpolation and Boltzmann transport (8 atoms, 3 bands, 573 irreducible k-points): 10 s on 4 vCPUs (AMD EPYC).", "Together these used 7.7 vCPU-minutes."]}}